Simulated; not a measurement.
{"formula": "K2Pd3Ag", "space_group": "R-3m", "property": "plasma frequency and Fermi velocity", "method": {"name": "r²SCAN", "program": "The DFT code and BoltzTraP2 26.3.1", "known_error": "In our tests on 28 metals, its plasma frequencies missed the measured ones by 13% in the median and were mostly too high, most of all in the magnets Fe and FeSn, at 1.7 and 2.6 times the measured."}, "notes": ["BoltzTraP2 interpolated the bands from 489 irreducible k-points. The sums over the Fermi surface are at 300 K, without spin–orbit coupling. The plasma frequency is Drude's, unscreened. All electrons are taken to have one mean free path λ, which isn't calculated. Correlations that make electrons heavier are left out."], "structure": {"cell": {"a": 5.571, "c": 13.906}, "sites": [["K", "6c", 0, 0, 0.3759], ["Pd", "9d", 0.5, 0, 0.5], ["Ag", "3a", 0, 0, 0]], "relaxed_in": "r²SCAN", "starting_structure": "a calculated one from the Alexandria database"}, "values": {"plasma_frequency_eV": 3.52, "rms_fermi_velocity_1e5_m_per_s": 5.77, "resistivity_times_mean_free_path_1e-16_ohm_m2": 23.8, "lowest_plasma_frequency_eV": 2.43, "highest_plasma_frequency_eV": 3.96, "resistivity_times_mean_free_path_along_best_axis_1e-16_ohm_m2": 18.6, "resistivity_times_mean_free_path_along_worst_axis_1e-16_ohm_m2": 54.0}, "ground_state": {"method": "r²SCAN", "program": "dft", "energy_above_hull_meV_per_atom": 0, "magnetic_order": "none"}, "notes_on_the_results": {"notes": ["The plasma frequency is 3.96 eV in the ab plane and 2.43 along c, with a root mean square of 3.52. On their own k-mesh, these sums have 0.30 states per eV and atom at the Fermi level.", "The resistivity times λ is 18.6 × 10⁻¹⁶ Ω m² in the ab plane and 54.0 along c, with a harmonic mean of 23.8."]}, "run_times": {"this_property": ["r²SCAN single point with band energies, 2 runs (6 atoms, 7×7×7 k-mesh): 17 s (bands at 85 k-points) and 19 s (bands at 189 k-points) on 4 vCPUs (Intel Xeon).", "r²SCAN single point with band energies, 3 runs (6 atoms, 7×7×7 k-mesh): from 10 s (bands at 489 k-points) to 14 s (bands at 320 k-points) on 16 vCPUs (Intel Xeon), summing to 35 s.", "BoltzTraP2, band interpolation and Boltzmann transport, 3 runs (6 atoms, 4 bands): from 5 s (85 irreducible k-points) to 7 s (189 irreducible k-points) on 4 vCPUs (AMD EPYC), summing to 17 s.", "Together these used 13 vCPU-minutes."]}}